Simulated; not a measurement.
{"formula": "Mg5Ga2Bi", "space_group": "I4/mcm", "property": "Bader charges", "method": {"name": "r²SCAN, with Bader's analysis of the density", "program": "our DFT code", "known_error": "In our tests on over 100 crystals, our DFT code's and VASP's mean charges of an element differed by 0.01 e in the median, and by about 0.3 e at most, in perchlorates, where our DFT code's match a calculation with all the electrons."}, "notes": ["A Bader charge is not an oxidation state: in a salt it's usually smaller, and in an alloy it also counts how the atoms share the space.", "Our own script averages the atoms' charges, and gives any maximum of the density on a bond between two like atoms of a non-metal or metalloid to those atoms.", "Electrons between the atoms, as in an electride, count as an atom's unless the density has a maximum there.", "The values leave out spin–orbit coupling."], "values": {"mean_charges_e": {"Mg": 1.47, "Ga": -2.46, "Bi": -2.41}, "mean_basin_volumes_Å3": {"Mg": 8.6, "Ga": 39.3, "Bi": 57.4}}, "structure": {"cell": {"a": 7.083, "c": 14.273}, "sites": [["Mg", "4c", 0, 0, 0], ["Mg", "16l", 0.169, 0.669, 0.1326], ["Ga", "8h", 0.3701, 0.8701, 0], ["Bi", "4a", 0, 0, 0.25]], "relaxed_in": "r²SCAN", "starting_structure": "a calculated one from the Alexandria database"}, "ground_state": {"method": "r²SCAN", "program": "our DFT code", "energy_above_hull_meV_per_atom": 75, "magnetic_order": "none"}, "run_times": {"this_property": ["Our DFT code, r²SCAN single point with Bader charges (16 atoms, 245 k-points): 30 s on 4 vCPUs (AMD EPYC)."]}}